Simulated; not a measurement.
{"material": "amorphous Al₈₀Si₁₂B₈ oxynitride with 27% N", "nominal_atomic_percent": {"Al": 33.69, "B": 3.37, "N": 15.63, "O": 42.26, "Si": 5.05}, "how_its_cells_were_made": "The learned potential PET-MAD-S 1.6 cooled 6 melts of about 101 atoms (starting temperature 3500 to 4000 K) at 96 to 110 K/ps, with its pressure corrected to DFT's, to 45% of their starting temperature, and then to 300 K in a few ps. VASP, in r²SCAN+rVV10 without spin, then relaxed each glass's atoms and volume at 0 K. Springs kept the hot anions from pairing. So fast a quench leaves more disorder than a real glass has, and the composition may really crystallise or unmix.", "cell": "Number 2 of 6. One cell's values scatter about the glass's.", "atoms_in_the_cell": {"Al": 35, "B": 3, "N": 16, "O": 43, "Si": 5}, "structure": {"method": "A learned potential's quench, last relaxed in r²SCAN+rVV10 by our DFT code.", "cubic_cell_side_angstrom": 10.186, "positions_angstrom": {"Al": [[5.59, 8.28, 7.84], [8.32, 1.63, 5.2], [1.38, 9.75, 9.39], [5.87, 8.33, 5.22], [0.78, 5.41, 5.84], [8.48, 6.73, 1.74], [5.96, 0.79, 3.75], [3.86, 4.81, 3.9], [4.68, 9.98, 9.55], [9.94, 3.7, 7.75], [6.97, 1.2, 1.01], [0.34, 7.95, 7.47], [5.7, 3.41, 5.27], [3.16, 7.8, 4.02], [6.82, 5.8, 3.56], [2.98, 9.85, 6.77], [8.46, 9.38, 6.42], [1.71, 5.95, 2.75], [9.15, 1.17, 8.47], [3.47, 0.83, 1.46], [1.0, 2.27, 5.7], [3.61, 2.78, 6.85], [4.96, 7.39, 2.04], [3.35, 6.42, 6.55], [9.58, 4.16, 3.54], [0.81, 1.84, 2.47], [0.84, 8.92, 2.25], [1.79, 2.36, 9.68], [6.88, 2.78, 7.64], [8.11, 6.42, 6.35], [5.72, 5.26, 8.02], [10.15, 4.44, 0.62], [2.57, 4.71, 8.74], [2.93, 0.53, 4.06], [8.0, 9.21, 9.42]], "B": [[3.01, 3.43, 1.72], [6.07, 0.94, 6.35], [3.99, 7.05, 9.75]], "N": [[8.78, 10.11, 4.73], [8.43, 3.05, 8.69], [7.12, 0.13, 2.47], [2.26, 2.27, 1.32], [5.33, 2.12, 6.81], [5.14, 1.32, 0.35], [2.73, 6.4, 9.59], [7.52, 1.11, 6.83], [3.35, 2.92, 8.82], [5.6, 0.0, 5.36], [0.91, 3.96, 9.28], [9.3, 9.43, 8.12], [8.42, 5.17, 0.27], [5.99, 3.84, 9.22], [0.02, 6.74, 8.86], [0.57, 6.02, 1.32]], "O": [[8.21, 7.68, 0.13], [3.6, 6.35, 2.52], [1.62, 6.68, 6.74], [4.88, 8.21, 3.64], [1.07, 8.5, 0.46], [6.97, 8.43, 6.75], [9.36, 5.04, 6.55], [6.54, 4.42, 6.58], [4.15, 3.79, 1.05], [8.13, 0.66, 9.99], [4.31, 9.58, 7.87], [1.56, 7.67, 3.28], [2.97, 0.09, 10.03], [6.99, 6.8, 4.96], [3.91, 5.02, 7.46], [9.17, 8.27, 2.54], [2.55, 1.36, 6.4], [10.06, 1.98, 7.04], [4.31, 8.05, 0.51], [3.9, 3.53, 5.19], [0.59, 1.12, 9.46], [9.36, 7.66, 6.16], [4.32, 1.14, 3.09], [3.17, 6.15, 4.84], [10.03, 0.33, 2.32], [8.43, 5.38, 3.08], [2.39, 9.94, 2.48], [5.61, 4.64, 3.86], [1.48, 3.87, 6.5], [4.7, 7.51, 6.42], [9.55, 2.84, 4.69], [1.58, 1.7, 4.09], [2.82, 9.24, 5.1], [0.68, 5.24, 4.11], [6.6, 6.77, 2.1], [7.36, 2.89, 1.17], [5.08, 6.78, 8.88], [10.08, 3.32, 2.05], [7.49, 6.23, 8.09], [6.25, 9.16, 9.25], [2.59, 4.18, 2.8], [6.81, 2.31, 4.38], [1.73, 9.08, 7.79]], "Si": [[8.61, 6.42, 9.3], [8.63, 9.79, 3.08], [4.7, 2.9, 9.91], [1.14, 6.87, 10.15], [7.56, 3.74, 10.02]]}}, "density": {"method": "The volume that VASP's r²SCAN+rVV10 gave after the learned potential's quench.", "known_error": "It was 4% from the measured density (root mean square) in 45 oxide glasses and dense films.", "g_per_cm3": 3.19}, "thermal_conductivity": {"method": "Calculated by the harmonic theory of Allen and Feldman, in r²SCAN+rVV10 without spin, by our plane-wave PAW DFT code. That relaxed the cell's atoms again at its volume, to 0.003 eV/Å, and found its force constants by perturbation theory, at 500 eV and Γ. They were interpolated to 4×4×4 wavevectors, with the long-ranged forces of the Born charges. A mode's diffusivity sums its couplings to the others by the heat flux, and we gave that sum's delta function a Gaussian's standard deviation of 1.6 meV, which is four spacings of the lower half of the modes. The modes have Bose–Einstein statistics, and the structure is frozen at every temperature. Anharmonicity, the long free paths of sound waves, any electrons' heat and a film's interfaces are left out.", "known_error": "It usually reads low, and it failed its check on films. For about 55 bulk oxide glasses at room temperature, it gave a median 0.8 of the measured value, and 0.65 to 1.1 for eight in ten. About a quarter of those were measured as diffusivities, which we multiplied by our own heat capacities. For 19 oxide and nitride films the median was 0.8 too, but that range was 0.5 to 1.6, and it predicted the changes between one laboratory's films no better than assuming none. In–Zn and In–Ga–Zn oxides read 0.45 to 0.75, and no oxide of Hf or Zr could be checked. Other temperatures are nearly unchecked, and the cold values can be much lower still, as Si₃N₄'s was at 100 K.", "at_300_k_w_per_m_k": 1.51, "along_x_y_and_z_at_300_k_w_per_m_k": [1.56, 1.51, 1.46], "by_temperature_w_per_m_k": {"100 K": 0.548, "150 K": 0.895, "200 K": 1.16, "250 K": 1.36, "300 K": 1.51, "400 K": 1.7, "500 K": 1.81, "600 K": 1.88}}, "dielectric_response": {"method": "Perturbation theory in r²SCAN+rVV10 by our DFT code, on a shifted 2×2×2 mesh, with the ions' part from the harmonic modes at Γ. One soft mode can dominate that part in a cell.", "known_error": "These weren't themselves checked against measurements. In 356 oxide cells both constants were a median 2% above those of a method in VASP, whose static constant erred by about 25% against measured oxides. That one was 1.6 to 1.8 times too high for five of nine films with much La or Zr, and only 0.4 to 0.6 of the four highest measured constants, those of Nb₂O₅, SrTa₂O₆, LaLuO₃ and a bismuth borate.", "electronic_dielectric_constant": 3.22, "static_dielectric_constant": 10.1, "mean_born_charges_e": {"Al": 2.8, "B": 2.02, "N": -2.26, "O": -1.93, "Si": 3.04}}, "run_times": ["r²SCAN+rVV10 relaxation, perturbation theory with a field and Allen–Feldman sums in our DFT code (102 atoms): 337 s on 16 vCPUs (AMD EPYC)."]}